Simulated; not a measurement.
{"formula": "CsKSn2Bi2", "space_group": "P3m1", "property": "relaxed structure and formation energy", "method": {"name": "r²SCAN+rVV10", "program": "our DFT code"}, "notes": ["A learned potential took the relaxation's first steps, and DFT finished it. No distortion of lower symmetry was looked for, except any that an order of spins or orbitals brings, so the crystal may be unstable against one.", "The values with spin–orbit coupling rest on a further run, with no atom moved. All the others leave it out. In our tests on six compounds, our DFT code and VASP differed by 0.01 eV per atom on average in the coupling's effect on the formation energy.", "The hull is built from a list of measured and predicted phases of these elements, in the same method. Most of those were relaxed by a learned potential and then loosely by DFT, which in a few left the potential's cell as it was.", "Without spin–orbit coupling, which lowers free atoms of Tl, Pb, Bi and Po, the cohesive energy is too high.", "A label such as Sn1 counts that element's sites, in the structure's order.", "Our list of phases has no other structure of this formula, so none was compared.", "Its two gaps alone don't show whether spin–orbit coupling has inverted the bands.", "Without spin–orbit coupling, the gap in r²SCAN+rVV10 of a compound of Pb, Bi or Po can be far wider than the real one, as it is in PbTe and Bi₂Te₃."], "caution": "Some of these results are doubtful; see the notes after them.", "structure": {"cell": {"a": 4.535, "c": 13.541}, "sites": [["Cs", "1a", 0, 0, 0], ["K", "1b", "1/3", "2/3", 0.4995], ["Sn", "1c", "2/3", "1/3", 0.3143], ["Sn", "1c", "2/3", "1/3", 0.7878], ["Bi", "1a", 0, 0, 0.6805], ["Bi", "1b", "1/3", "2/3", 0.2071]], "relaxed_in": "r²SCAN+rVV10", "before_relaxation": {"source": "a calculated one from the Open Quantum Materials Database", "space_group": "P3m1", "cell": {"a": 4.616, "c": 13.853}, "sites": [["Cs", "1a", 0, 0, 0], ["K", "1b", "1/3", "2/3", 0.4985], ["Sn", "1c", "2/3", "1/3", 0.3131], ["Sn", "1c", "2/3", "1/3", 0.7888], ["Bi", "1a", 0, 0, 0.6826], ["Bi", "1b", "1/3", "2/3", 0.2071]]}}, "values": {"formation_energy_eV_per_atom": -0.363, "energy_above_hull_meV_per_atom": 7, "cohesive_energy_eV_per_atom": 2.65, "band_gap_eV": 0.16, "gap_is_direct": false, "least_direct_gap_eV": 0.24, "density_g_per_cm3": 5.7, "volume_Å3_per_atom": 40.19, "magnetic_order": "none", "formation_energy_with_spin_orbit_eV_per_atom": -0.353, "band_gap_with_spin_orbit_eV": 0.14, "least_direct_gap_with_spin_orbit_eV": 0.2, "dimensions_of_bonding": 3, "is_polar": true, "nearest_neighbours_Å": {"Sn–Bi": 2.99, "K–Bi": 3.59, "Cs–Bi": 3.84}, "neighbours": {"Cs": "3 Bi at 3.84 Å, 3 Sn at 3.89 Å and 6 Cs at 4.53 Å [1 more Bi at 4.33 Å]", "K": "3 Bi at 3.59 Å and 3 Sn at 3.63 Å [1 more Bi at 3.96 Å]", "Sn1": "3 Bi at 2.99 Å and 3 K at 3.63 Å", "Sn2": "3 Bi at 2.99 Å and 3 Cs at 3.89 Å", "Bi1": "3 Sn at 2.99 Å and 3 K at 3.59 Å", "Bi2": "3 Sn at 2.99 Å and 3 Cs at 3.84 Å"}, "lowest_mixture_of_other_formulas": [{"formula": "CsSnBi", "space_group": "Imm2", "share_of_atoms": 0.5, "formation_energy_eV_per_atom": -0.393, "structure_is_from": "our own calculations"}, {"formula": "KSnBi", "space_group": "P6_3mc", "share_of_atoms": 0.5, "formation_energy_eV_per_atom": -0.347, "structure_is_by_analogy": true}], "energy_above_that_mixture_meV_per_atom": 7}, "notes_on_the_results": {"notes": ["With a gap as narrow as this crystal's, r²SCAN+rVV10 can put the wrong valley lowest, as it does in Ge.", "The formation energy is relative to bcc Cs, bcc K, grey Sn and rhombohedral Bi.", "No moments survive from a start with parallel spins.", "The band gap is indirect, from a point near k = (0.04, 0.03, 0) to Γ. At their nearest, the two edges' k-points lie 0.10 Å⁻¹ apart. The least direct gap lies at a point near k = (0.04, 0.01, 0). Here k is in the reciprocal axes of the conventional cell."], "on_the_method": {"known_error": "On compounds with a large volume per atom in our tests, it missed measured formation enthalpies by 0.06 eV per atom and volumes by 1.7% on average. Its competing phases and elements may have used any of our builds. Put on one zero, their energies agreed within 0.13 meV per atom in nine of ten, but about one magnetic run in fifty ended in another state."}}, "run_times": {"relaxation_and_ground_state": ["The learned potential PET-MAD, first guess at the structure, which DFT may not use (6 atoms): 9 s on 4 vCPUs (AMD EPYC).", "Our DFT code, r²SCAN+rVV10 single point, 4 runs (6 atoms): from 6 s (72 k-points, light settings) to 14 s (72 k-points, spin-polarised, light settings) on 4 vCPUs (Intel Xeon), summing to 36 s.", "Our DFT code, r²SCAN+rVV10 relaxation, 2 runs (6 atoms): 7 s (144 k-points, 7 steps) and 12 s (192 k-points, 5 steps) on 16 vCPUs.", "Our DFT code, r²SCAN+rVV10 single point with band energies, 6 runs (6 atoms, 144 k-points): from 9 s (bands at 21 k-points) to 19 s (bands at 70 k-points) on 4 vCPUs (Intel Xeon), summing to 81 s.", "Our DFT code, r²SCAN+rVV10+SOC single point with band energies, 2 runs (6 atoms, 72 k-points): 5 s (with a search for the band edges over many further k-points) and 6 s (bands at 10 k-points) on 16 vCPUs (AMD EPYC).", "Together these used 16 vCPU-minutes."]}}